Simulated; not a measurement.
{"formula": "Mg2Ir2Si", "space_group": "C2/c", "property": "relaxed structure and formation energy", "method": {"name": "r²SCAN", "program": "our DFT code", "known_error": "On alloys and other crystals with few anions or none in our tests, it missed measured formation enthalpies by 0.05 eV per atom and volumes by 1.5% on average. Its competing phases and elements may have used any of our builds. Put on one zero, their energies agreed within 0.13 meV per atom in nine of ten, but about one magnetic run in fifty ended in another state."}, "notes": ["A learned potential took the relaxation's first steps, and DFT finished it. No distortion of lower symmetry was looked for, except any that an order of spins or orbitals brings, so the crystal may be unstable against one.", "The values with spin–orbit coupling rest on a further run, with no atom moved. All the others leave it out. In our tests on six compounds, our DFT code and VASP differed by 0.01 eV per atom on average in the coupling's effect on the formation energy.", "The hull is built from a list of measured and predicted phases of these elements, in the same method. Most of those were relaxed by a learned potential and then loosely by DFT, which in a few left the potential's cell as it was.", "In our tests the cohesive energies of 22 transition metals missed by 0.4 eV per atom on average, and a compound carries its elements' errors in proportion.", "The states at the Fermi level are averaged over about 0.1 eV.", "The formation energy is relative to hcp Mg, fcc Ir and diamond Si."], "values": {"formation_energy_eV_per_atom": -0.634, "energy_above_hull_meV_per_atom": 0, "cohesive_energy_eV_per_atom": 5.1, "band_gap_eV": 0.0, "states_at_fermi_level_per_eV_per_atom": 0.18, "unenhanced_sommerfeld_coefficient_mJ_per_K2_per_mol_of_atoms": 0.42, "density_g_per_cm3": 8.92, "volume_Å3_per_atom": 17.16, "magnetic_order": "none", "formation_energy_with_spin_orbit_eV_per_atom": -0.618, "band_gap_with_spin_orbit_eV": 0.0, "states_at_fermi_level_with_spin_orbit_per_eV_per_atom": 0.16, "dimensions_of_bonding": 3, "is_polar": false, "nearest_neighbours_Å": {"Ir–Si": 2.31, "Mg–Ir": 2.73}, "neighbours": {"Mg": "6 Ir at 2.73 to 2.96 Å, 4 Si at 2.90 to 3.35 Å and 5 Mg at 3.34 to 3.46 Å", "Ir": "2 Si at 2.31 and 2.34 Å, 2 Ir at 2.53 and 2.94 Å and 6 Mg at 2.73 to 2.96 Å", "Si": "4 Ir (2 at 2.31 and 2 at 2.34 Å) and 8 Mg at 2.90 to 3.35 Å"}, "shortest_distances_of_other_pairs_Å": {"Si–Si": 3.6}, "lowest_mixture_of_other_formulas": [{"formula": "Mg2Ir3Si", "space_group": "Cmmm", "share_of_atoms": 0.4, "formation_energy_eV_per_atom": -0.611, "structure_is_by_analogy": true}, {"formula": "Mg3Ir2Si", "space_group": "Fd-3m", "share_of_atoms": 0.4, "formation_energy_eV_per_atom": -0.581, "structure_is_by_analogy": true}, {"formula": "MgIrSi", "space_group": "Pnma", "share_of_atoms": 0.2, "formation_energy_eV_per_atom": -0.757, "structure_is_from": "OQMD"}], "energy_above_that_mixture_meV_per_atom": -6}, "structure": {"cell": {"a": 9.549, "b": 5.253, "c": 6.98, "beta": 101.4}, "sites": [["Mg", "8f", 0.1446, 0.1342, 0.1441], ["Ir", "8f", 0.133, 0.3554, 0.5113], ["Si", "4e", 0, 0.5832, 0.25]], "relaxed_in": "r²SCAN", "before_relaxation": {"source": "a guess, made by putting other elements into another crystal's structure, and relaxing or resizing it with learned potentials", "space_group": "C2/c", "cell": {"a": 9.55, "b": 5.257, "c": 6.953, "beta": 101.51}, "sites": [["Mg", "8f", 0.1458, 0.1334, 0.1428], ["Ir", "8f", 0.1332, 0.3592, 0.511], ["Si", "4e", 0, 0.5907, 0.25]]}}, "notes_on_the_results": {"notes": ["Another structure of this formula, one from our own calculations in space group C2/m, lies 5 meV per atom below the crystal, which counts as a tie, and its volume is about 4% smaller.", "The relaxed crystal is itself among the listed phases, one built by analogy with a form of Ca₂Ir₂Si.", "No lower state came from starting with parallel spins.", "It has no gap, as the valence and conduction bands overlap, by at least 0.64 eV.", "With spin–orbit coupling it has no gap, as the valence and conduction bands overlap by at least 0.39 eV. Without it there is none, as they overlap by at least 0.64 eV. The two overlaps come from different k-points, so a change in them needn't all be the coupling's."]}, "run_times": {"relaxation_and_ground_state": ["The learned potential PET-MAD, first guess at the structure, which DFT may not use (10 atoms): 8 s on 4 vCPUs (AMD EPYC).", "Our DFT code, r²SCAN single point, 2 runs (10 atoms): 16 s (200 k-points, light settings) and 22 s (60 k-points, spin-polarised) on 4 vCPUs (Intel Xeon).", "Our DFT code, r²SCAN single point, 3 runs (10 atoms): from 5 s (576 k-points) to 12 s (200 k-points, spin-polarised, light settings) on 16 vCPUs, summing to 27 s.", "Our DFT code, r²SCAN relaxation (10 atoms, 240 k-points, 7 steps): 14 s on 16 vCPUs (Intel Xeon).", "Our DFT code, r²SCAN single point with band energies, 3 runs (10 atoms, 288 k-points): from 6 s (bands at 369 k-points) to 23 s (bands at 1,190 k-points) on 16 vCPUs, summing to 39 s.", "Our DFT code, r²SCAN single point with band energies (10 atoms, 288 k-points, bands at 21 k-points): 20 s on 4 vCPUs (Intel Xeon).", "Our DFT code, r²SCAN single point with density of states (10 atoms, 135 k-points, 1,080-point k-mesh for the density of states): 13 s on 16 vCPUs (Intel Xeon).", "Our DFT code, r²SCAN+SOC single point with density of states (10 atoms, 135 k-points, 1,080-point k-mesh for the density of states): 48 s on 16 vCPUs (Intel Xeon).", "Our DFT code, r²SCAN+SOC single point with band energies (10 atoms, 135 k-points, bands at 13 k-points): 9 s on 16 vCPUs (Intel Xeon).", "Together these used 44 vCPU-minutes."]}}